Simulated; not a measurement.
{"material": "amorphous SiO₂/largely crystalline HfO₂ with an oxide layer of 75% Dy and 25% Zr", "family": "dipole layers between amorphous silica and largely crystalline hafnia", "design": {"dopant": "Dy", "codopant": "Zr", "share": 25}, "added_cations_1e14_per_cm2": {"Dy": 5.44, "Zr": 1.81}, "method": "Learned potentials made this structure. NEP89 quenched the two films, and PET-MAD relaxed them, and then, with every mass set to 25 u, melted the middle of the stack at 5000 K, held it at 3200 K for 4.5 ps, cooled it to 1400 K in 9 ps and then to 100 K, and relaxed it. r²SCAN in our DFT code at 500 eV (PAW, Γ point, dipole correction) then relaxed it for up to 12 steps, towards 0.12 eV/Å. Atoms tagged 0 stayed where the potentials put them, and those tagged 2 moved as one body. The undoped stacks' and crystalline oxides' values were calculated beforehand in our DFT code, with the same PAW files. A threshold shift is the vacuum step of a blank, which is the same stack with a layer of HfO₂, less this stack's. The learned potential is poor for open 4f shells, so it melted Y in place of Dy, and only the DFT relaxation tells the two apart. There Dy is trivalent, with its 4f electrons held in the core, so their levels are left out of the gap.", "check_against_measurements": "This method missed its check: for six elements, differences between mean shifts were 0.32 V off, where 0.25 was allowed and predicting no change gives 0.44. That supports a large change's direction, and not its size. The other quantities are unchecked. Measured with Dy alone, in other stacks: about −0.25 V from a 1 nm cap, of which an unknown share reached the interface (Van Elshocht et al., Journal of Vacuum Science and Technology B 27, 209, 2009). No measured shift was compared for Zr.", "limits": "There is no silicon channel, gate metal or fixed charge, and the layer was put at the interface by hand. The potentials have no explicit long-range electrostatics. PET-MAD's energies favour large dipoles more than r²SCAN's do, so it probably exaggerates differences between layers. The slab's free faces can set its gap. The melt's height is fixed by an assumed volume for each oxide, which the added thickness mostly repeats.", "note": "This is one small glass. Its step scatters from glass to glass by 0.6 to 1.2 V, depending on the layer, so only the mean of many is a prediction. A state's shares are as our DFT code divides it among the atoms, and another division would give other shares.", "caution": "Some of these results are doubtful; see the notes after them.", "zero_of_the_shifts": "The blank only adds HfO₂ to HfO₂, which should shift nothing, yet its vacuum step lies 0.26 ± 0.05 V from that of the stack with no layer, for an unknown cause. So the zero of these shifts is unsure by about that much, and those from the blank were mostly more negative than the measured ones.", "threshold_shift_of_all_cells_V": {"mean": -0.361, "standard_error": 0.074, "cells": 127, "mean_from_the_stack_with_no_layer": -0.1}, "r2SCAN": {"vacuum_step_hafnia_less_silica_eV": 0.747, "slab_gap_eV": 3.035, "highest_filled_state_shares": {"O": 0.95, "Si": 0.0, "Hf": 0.05, "Zr": 0.0, "Dy": 0.0}, "lowest_empty_state_shares": {"O": 0.59, "Si": 0.39, "Hf": 0.0, "Zr": 0.0, "Dy": 0.02}, "threshold_shift_V": -2.392, "largest_force_left_eV_per_angstrom": 0.172, "dopants": {"Dy": {"effective_coordination_number": 5.57, "oxygen_bond_angstrom": 2.271, "share_of_its_oxygens_on_Si": 0.39, "share_of_its_oxygens_on_Hf": 0.61}, "Zr": {"effective_coordination_number": 5.61, "oxygen_bond_angstrom": 2.095, "share_of_its_oxygens_on_Si": 0.25, "share_of_its_oxygens_on_Hf": 0.67}}, "Si_O_Si_bridges": 41, "oxygens_on_one_Si": 13, "O_O_bonds": 0}, "structure_from_the_learned_potentials": {"cell_angstrom": [10.5, 10.5, 29.0], "elements": "O O O O O O Si Si Si O O O Si O Si Si Si Si O O O O O Si O O O Si O O Si O O O Si O O O Si O O Si O O O O O Si Si O Si O O O O O Si O O Si O Si O Si Si Si O O Si O O O O Hf Hf O Hf Hf O O Hf O O O Hf O O O O O O O Hf O Hf O O O O O Hf Hf O O O Hf Hf Hf O Hf O Hf O O O Hf O Hf O O O O O Hf O O O O O Hf O O Hf O Hf O O O Hf O O Hf Hf O O O O Zr O O O Dy O Zr O Dy O Dy Dy Dy O Dy O O O", "tags": "110011000000110100011000011101011011011011000001000010111000010101010111122221121222212121222121212221222112111121121212212111122212111111112212111111111111111111111", "positions_angstrom": [[8.796, 8.349, 14.347], [2.326, 5.44, 10.103], [2.245, 6.961, 5.833], [9.739, 0.756, 5.046], [0.572, 2.25, 13.194], [8.493, 10.34, 10.659], [4.377, 3.445, 6.614], [8.325, 4.834, 6.394], [2.793, 5.748, 6.761], [3.972, 4.904, 5.982], [1.731, 2.239, 8.684], [9.006, 8.667, 5.374], [2.734, 1.621, 9.742], [0.063, 9.605, 12.202], [6.05, 4.673, 8.622], [7.097, 0.242, 11.392], [5.438, 9.182, 6.45], [8.047, 7.608, 6.171], [8.058, 1.578, 6.817], [2.98, 2.095, 11.176], [3.796, 7.322, 10.942], [2.16, 9.079, 7.583], [0.265, 2.458, 6.623], [9.608, 6.411, 8.405], [4.755, 3.789, 8.174], [7.09, 3.877, 9.624], [2.845, 7.682, 13.524], [10.121, 10.292, 10.865], [3.973, 8.956, 5.775], [6.634, 4.478, 12.088], [6.451, 1.424, 6.695], [6.862, 1.886, 11.475], [0.851, 3.846, 11.217], [10.213, 9.863, 7.253], [7.38, 3.398, 11.152], [8.924, 3.288, 11.639], [1.187, 9.284, 5.176], [5.269, 5.785, 9.528], [10.394, 6.148, 17.028], [9.506, 5.06, 7.507], [9.975, 5.82, 9.892], [0.814, 5.454, 10.801], [5.422, 9.258, 8.093], [1.712, 4.614, 7.233], [3.032, 2.526, 6.5], [6.487, 8.022, 6.044], [5.645, 2.652, 5.982], [3.684, 6.289, 9.673], [9.346, 2.083, 5.957], [3.34, 6.514, 8.074], [2.411, 8.58, 6.048], [6.914, 4.845, 7.241], [5.869, 10.24, 10.454], [8.411, 7.38, 7.78], [0.466, 9.573, 9.66], [6.94, 10.263, 12.903], [10.398, 2.631, 11.769], [0.404, 7.352, 8.177], [8.251, 6.157, 5.457], [1.647, 2.975, 7.255], [6.047, 0.08, 5.891], [4.055, 7.136, 12.595], [5.942, 1.275, 8.228], [5.466, 4.474, 13.224], [10.173, 9.781, 5.632], [5.244, 0.05, 9.027], [8.738, 3.546, 5.473], [3.654, 0.472, 9.168], [0.667, 8.96, 8.197], [9.853, 0.911, 15.785], [0.078, 1.371, 10.757], [9.625, 7.262, 17.955], [2.516, 2.844, 14.848], [2.023, 4.494, 22.422], [9.02, 4.488, 22.428], [0.272, 0.352, 22.13], [0.277, 7.077, 23.523], [7.273, 3.438, 19.714], [8.943, 9.554, 20.293], [7.274, 5.603, 22.143], [5.043, 10.289, 16.723], [7.274, 0.354, 22.137], [5.526, 5.934, 23.954], [0.256, 3.074, 21.939], [3.773, 1.824, 23.523], [7.882, 2.749, 15.45], [2.022, 0.684, 23.94], [4.573, 6.78, 19.173], [5.52, 3.122, 23.907], [4.892, 8.501, 15.677], [2.032, 8.377, 23.886], [3.79, 8.326, 21.934], [0.268, 1.826, 23.522], [0.607, 9.618, 17.922], [3.781, 7.08, 23.522], [9.399, 5.25, 16.152], [9.027, 8.375, 23.9], [0.736, 7.11, 15.972], [2.027, 5.938, 23.946], [2.015, 3.124, 23.889], [5.527, 9.739, 22.418], [2.012, 0.353, 18.533], [9.023, 0.679, 23.948], [3.776, 0.354, 22.128], [5.531, 8.376, 23.898], [8.627, 1.768, 17.164], [3.683, 2.848, 19.812], [5.526, 4.488, 22.43], [6.197, 5.328, 17.605], [3.806, 8.5, 19.817], [1.829, 1.955, 19.834], [7.244, 10.039, 19.426], [5.518, 0.679, 23.945], [9.076, 4.261, 20.289], [2.075, 7.228, 19.576], [7.271, 1.826, 23.53], [5.414, 9.695, 20.349], [9.022, 9.738, 22.421], [5.425, 3.96, 20.234], [9.03, 5.932, 23.952], [3.781, 3.075, 21.941], [3.416, 9.314, 17.944], [3.778, 5.601, 22.138], [6.771, 8.48, 14.401], [7.017, 7.032, 15.844], [3.527, 3.836, 18.014], [6.658, 10.248, 15.427], [9.014, 3.122, 23.905], [7.269, 3.072, 21.945], [2.025, 9.743, 22.414], [10.039, 2.187, 18.506], [0.273, 5.6, 22.137], [2.861, 5.749, 18.547], [2.095, 9.708, 20.274], [0.368, 3.504, 19.632], [6.093, 8.938, 18.032], [1.656, 1.672, 16.971], [3.984, 1.308, 18.417], [3.506, 2.447, 16.537], [2.252, 4.406, 20.219], [0.271, 8.325, 21.937], [7.279, 7.079, 23.529], [5.481, 7.112, 17.224], [7.28, 8.324, 21.939], [3.496, 6.513, 16.81], [8.243, 10.357, 17.657], [4.145, 5.413, 12.782], [1.158, 1.068, 15.042], [0.983, 9.564, 14.9], [6.081, 4.779, 14.641], [5.35, 1.82, 16.181], [0.164, 8.296, 19.646], [7.121, 1.525, 19.332], [7.451, 4.786, 16.171], [7.888, 3.561, 17.846], [2.685, 8.345, 15.738], [0.789, 5.148, 18.068], [0.312, 7.933, 13.452], [9.604, 9.101, 16.358], [6.486, 1.639, 14.28], [4.811, 2.987, 13.258], [2.657, 3.5, 12.839], [5.524, 7.642, 13.02], [3.306, 0.259, 15.686], [0.758, 6.245, 12.162]]}, "structure_after_r2SCAN": {"cell_angstrom": [10.5, 10.5, 29.0], "elements": "O O O O O O Si Si Si O O O Si O Si Si Si Si O O O O O Si O O O Si O O Si O O O Si O O O Si O O Si O O O O O Si Si O Si O O O O O Si O O Si O Si O Si Si Si O O Si O O O O Hf Hf O Hf Hf O O Hf O O O Hf O O O O O O O Hf O Hf O O O O O Hf Hf O O O Hf Hf Hf O Hf O Hf O O O Hf O Hf O O O O O Hf O O O O O Hf O O Hf O Hf O O O Hf O O Hf Hf O O O O Zr O O O Dy O Zr O Dy O Dy Dy Dy O Dy O O O", "tags": "110011000000110100011000011101011011011011000001000010111000010101010111122221121222212121222121212221222112111121121212212111122212111111112212111111111111111111111", "positions_angstrom": [[8.739, 8.533, 14.299], [2.358, 5.526, 10.15], [2.245, 6.961, 5.833], [9.739, 0.756, 5.046], [0.63, 2.441, 13.062], [8.454, 10.48, 10.506], [4.377, 3.445, 6.614], [8.325, 4.834, 6.394], [2.793, 5.748, 6.761], [3.972, 4.904, 5.982], [1.731, 2.239, 8.684], [9.006, 8.667, 5.374], [2.709, 1.62, 9.768], [-0.153, 9.429, 12.077], [6.05, 4.673, 8.622], [7.087, 0.352, 11.313], [5.438, 9.182, 6.45], [8.047, 7.608, 6.171], [8.058, 1.578, 6.817], [2.997, 2.178, 11.163], [3.822, 7.519, 10.801], [2.16, 9.079, 7.583], [0.265, 2.458, 6.623], [9.608, 6.411, 8.405], [4.755, 3.789, 8.174], [7.122, 3.924, 9.593], [2.845, 7.889, 13.366], [10.058, 10.282, 10.81], [3.973, 8.956, 5.775], [6.746, 4.602, 12.077], [6.451, 1.424, 6.695], [6.799, 1.987, 11.399], [0.817, 3.84, 10.929], [10.213, 9.863, 7.253], [7.396, 3.472, 11.128], [8.939, 3.28, 11.56], [1.187, 9.284, 5.176], [5.268, 5.792, 9.521], [10.359, 6.529, 16.744], [9.506, 5.06, 7.507], [9.959, 5.913, 9.92], [0.81, 5.479, 10.787], [5.422, 9.258, 8.093], [1.712, 4.614, 7.233], [3.032, 2.526, 6.5], [6.487, 8.022, 6.044], [5.645, 2.652, 5.982], [3.704, 6.36, 9.664], [9.346, 2.083, 5.957], [3.34, 6.514, 8.074], [2.411, 8.58, 6.048], [6.914, 4.845, 7.241], [5.838, 10.282, 10.449], [8.411, 7.38, 7.78], [0.467, 9.601, 9.629], [7.008, 10.416, 12.829], [10.43, 2.673, 11.642], [0.404, 7.352, 8.177], [8.251, 6.157, 5.457], [1.647, 2.975, 7.255], [6.047, 0.08, 5.891], [4.073, 7.362, 12.466], [5.942, 1.275, 8.228], [5.479, 4.681, 13.125], [10.173, 9.781, 5.632], [5.214, 0.058, 9.022], [8.738, 3.546, 5.473], [3.631, 0.481, 9.166], [0.667, 8.96, 8.197], [9.888, 1.281, 15.611], [0.133, 1.322, 10.767], [9.577, 7.652, 17.642], [2.528, 3.223, 14.641], [1.916, 5.036, 22.134], [8.913, 5.03, 22.14], [0.164, 0.895, 21.842], [0.17, 7.62, 23.236], [7.187, 4.181, 19.251], [8.844, 10.106, 20.011], [7.167, 6.145, 21.855], [4.957, 10.642, 16.54], [7.167, 0.896, 21.849], [5.419, 6.476, 23.666], [0.149, 3.616, 21.651], [3.666, 2.367, 23.235], [7.842, 3.073, 15.318], [1.914, 1.227, 23.652], [4.472, 7.2, 19.002], [5.413, 3.664, 23.62], [4.905, 8.806, 15.553], [1.924, 8.92, 23.598], [3.683, 8.869, 21.647], [0.161, 2.368, 23.234], [0.515, 10.048, 17.717], [3.674, 7.622, 23.235], [9.412, 5.733, 15.704], [8.92, 8.917, 23.612], [0.82, 7.431, 15.754], [1.92, 6.48, 23.658], [1.908, 3.666, 23.601], [5.42, 10.282, 22.131], [1.821, 0.89, 18.367], [8.916, 1.222, 23.66], [3.669, 0.896, 21.84], [5.424, 8.918, 23.61], [8.696, 2.158, 17.021], [3.644, 3.314, 19.579], [5.419, 5.031, 22.143], [6.421, 5.618, 17.703], [3.725, 8.995, 19.536], [1.805, 2.443, 19.705], [7.154, 10.65, 19.204], [5.411, 1.221, 23.658], [8.993, 4.764, 20.012], [1.972, 7.725, 19.248], [7.164, 2.368, 23.242], [5.29, 10.288, 20.053], [8.915, 10.281, 22.133], [5.314, 4.455, 19.969], [8.922, 6.474, 23.664], [3.674, 3.617, 21.654], [3.292, 9.783, 17.678], [3.671, 6.144, 21.85], [6.728, 8.753, 14.296], [6.922, 7.218, 15.704], [3.495, 4.294, 17.766], [6.635, 10.544, 15.286], [8.907, 3.665, 23.618], [7.162, 3.615, 21.657], [1.918, 10.286, 22.127], [10.203, 2.384, 18.349], [0.166, 6.142, 21.849], [2.744, 6.189, 18.326], [2.0, 10.166, 20.015], [0.281, 3.912, 19.418], [6.007, 9.304, 17.882], [1.685, 2.069, 16.7], [3.872, 1.749, 18.188], [3.507, 2.885, 16.344], [2.138, 4.887, 19.934], [0.164, 8.867, 21.65], [7.172, 7.622, 23.242], [5.492, 7.418, 17.148], [7.173, 8.866, 21.652], [3.568, 6.86, 16.614], [8.166, 10.764, 17.447], [4.216, 5.651, 12.605], [1.228, 1.339, 14.842], [0.921, 9.835, 14.663], [5.986, 4.99, 14.583], [5.309, 2.14, 15.983], [0.045, 8.744, 19.391], [7.128, 2.183, 18.886], [7.528, 5.135, 15.985], [8.351, 4.094, 17.584], [2.698, 8.706, 15.536], [0.714, 5.518, 17.771], [0.243, 7.916, 13.496], [9.562, 9.552, 16.15], [6.486, 1.904, 14.153], [4.796, 3.218, 13.07], [2.652, 3.804, 12.655], [5.526, 7.908, 12.876], [3.284, 0.558, 15.357], [0.81, 6.083, 12.248]]}, "notes_on_the_results": {"known_limit": "Where our DFT code holds a lanthanide's 4f shell in the core, it uses pslibrary's PAW files with an added f projector. That projector was set by agreement with VASP, so a repeat in VASP isn't wholly independent. "}, "run_times": ["melt and quench of 2 cells with the learned potential PET-MAD, 64 runs (165 atoms): 3,005 to 5,240 s each on 4 vCPUs (AMD EPYC).", "r²SCAN relaxation in our DFT code, 128 runs (165 atoms): 149 to 958 s each on 16 vCPUs (AMD EPYC, Intel Xeon).", "HSE06 single point in our DFT code, 4 runs (165 atoms): 611 to 1,019 s each on 16 vCPUs (AMD EPYC, Intel Xeon)."]}